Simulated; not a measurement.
{"formula": "Rb2MgCdBi2", "space_group": "P-4m2", "property": "band gap", "method": {"name": "HSE06, without phonons or spin–orbit coupling, but for the values that name the coupling", "program": "dft", "known_error": "In our tests on 27 semiconductors to which it gave under 1 eV, HSE06 missed the measured gap by 0.2 eV on average."}, "notes": ["The change that spin–orbit coupling makes to the gap is from HSE06 made self-consistent with it.", "In our tests on 16 gaps under 4 eV, HSE06 with the coupling was 0.2 eV narrower than measured on average, and it can be 1 eV narrower in an ionic crystal."], "caution": "Some of these results are doubtful; see the notes after them.", "structure": {"cell": {"a": 4.936, "c": 8.66}, "sites": [["Rb", "2g", 0, 0.5, 0.347], ["Mg", "1a", 0, 0, 0], ["Cd", "1b", 0.5, 0.5, 0], ["Bi", "2g", 0, 0.5, 0.7993]], "relaxed_in": "r²SCAN+rVV10", "starting_structure": "a calculated one from the Open Quantum Materials Database"}, "values": {"band_gap_eV": 0.4, "gap_type": "indirect", "valence_top_at": "Z", "conduction_bottom_at": "Γ", "least_direct_gap_eV": 0.46, "least_direct_gap_at": "Γ", "band_gap_with_spin_orbit_eV": 0.0}, "ground_state": {"method": "r²SCAN+rVV10", "program": "dft", "energy_above_hull_meV_per_atom": 0, "band_gap_eV": 0.24, "band_gap_with_spin_orbit_eV": 0.0, "magnetic_order": "none"}, "notes_on_the_results": {"notes": ["With the coupling, any gap is under 0.05 eV."]}, "run_times": {"this_property": ["HSE06 single point (6 atoms, 64 k-points): 21 s on 16 vCPUs (Intel Xeon).", "HSE06 single point with band energies (6 atoms, 64 k-points, bands at 3 k-points): 40 s on 16 vCPUs (Intel Xeon).", "HSE06+SOC single point (6 atoms, 64 k-points): 2.5 min on 16 vCPUs (Intel Xeon).", "Together these used 57 vCPU-minutes."]}}